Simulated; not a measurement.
{"formula": "Cd2GeAs4", "space_group": "Pnma", "property": "electric field gradients and quadrupole couplings", "method": {"name": "r²SCAN", "program": "dft", "known_error": "In our tests on 74 crystals, 83 quadrupole couplings of various elements lay typically 10% from the measured ones, and within 25% four times in five, though small ones can be far off."}, "notes": ["The gradients are for atoms at rest. Vzz is the tensor's principal value of largest size. A coupling is the size of eQVzz/h, for the isotope's tabulated quadrupole moment Q (Stone, IAEA, INDC(NDS)-0833, 2021). A site's number counts its element's sites in the structure's order."], "caution": "The crystal's structure or ground state is in some doubt; see the notes after the results.", "structure": {"cell": {"a": 7.293, "b": 7.466, "c": 12.738}, "sites": [["Cd", "8d", 0.0948, 0.0211, 0.1298], ["Ge", "4c", 0.4184, 0.25, 0.9184], ["As", "4c", 0.0944, 0.25, 0.9621], ["As", "4c", 0.1103, 0.25, 0.4219], ["As", "8d", 0.044, 0.5108, 0.675]], "relaxed_in": "r²SCAN", "starting_structure": "a measured one from the Crystallography Open Database"}, "values": {"sites": {"Cd": {"Vzz_1e21_V_per_m2": 9.92, "asymmetry": 0.2}, "Ge": {"Vzz_1e21_V_per_m2": -1.4, "asymmetry": 0.7, "isotope": "73Ge", "quadrupole_coupling_size_MHz": 6.62, "highest_NQR_line_MHz": 1.06}, "As1": {"Vzz_1e21_V_per_m2": 14.1, "asymmetry": 0.65, "Vzz_axis": "towards a neighbouring Ge", "isotope": "75As", "quadrupole_coupling_size_MHz": 106, "highest_NQR_line_MHz": 56.6}, "As2": {"Vzz_1e21_V_per_m2": -14.4, "asymmetry": 0.4, "Vzz_axis": "at 70° to its shortest bond (to As)", "isotope": "75As", "quadrupole_coupling_size_MHz": 109, "highest_NQR_line_MHz": 55.7}, "As3": {"Vzz_1e21_V_per_m2": -16.1, "asymmetry": 0.73, "Vzz_axis": "at 88° to its shortest bond (to As)", "isotope": "75As", "quadrupole_coupling_size_MHz": 121, "highest_NQR_line_MHz": 65.9}}}, "ground_state": {"method": "r²SCAN", "program": "dft", "energy_above_hull_meV_per_atom": 2, "magnetic_order": "none"}, "notes_on_the_results": {"notes": ["By Löwdin's projections, As1's p orbital along the axis of Vzz holds 1.16 electrons, and the two across it 1.55 each on average; As2's p orbital along the axis of Vzz holds 1.31 electrons, and the two across it 0.99 each on average; As3's p orbital along the axis of Vzz holds 1.56 electrons, and the two across it 1.12 each on average. These counts move charge from anions to cations, so they compare only between sites with like neighbours, and to about 0.03 electron. They can explain a change of tens of percent in a gradient, but no smaller one.", "The remaining notes are on the crystal's structure and ground state.", "In r²SCAN, a gap as narrow as this crystal's is often half the real one, or less."]}, "run_times": {"this_property": ["r²SCAN single point with electric field gradients (28 atoms, 75 k-points): 21 s on 16 vCPUs (AMD EPYC).", "r²SCAN single point (28 atoms, 75 k-points): 18 s on 16 vCPUs (AMD EPYC).", "Together these used 10 vCPU-minutes."]}}